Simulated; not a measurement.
{"formula": "Na4CoAuO5", "space_group": "Cmcm", "property": "phonon spectrum", "method": {"name": "harmonic phonons by finite displacements in r²SCAN+U", "program": "Our DFT code for the forces and phonopy 4.13 for the interpolation, with our own scripts for the force constants and sums", "known_error": "In our tests of r²SCAN, 11 of 136 crystals with a measured structure had an imaginary mode, and in 7 crystals whose lowest mode was at 20i to 73i cm⁻¹, VASP's lay within 9 cm⁻¹ of it."}, "notes": ["The force constants are from frozen waves at 6 distinct wavevectors, on a superlattice that is at least 11 Å across.", "The LO–TO splitting is from Born charges and ε∞ found by perturbation theory in our DFT code with PBEsol+U, on the crystal as relaxed in PBEsol+U, with a U of 3.32 eV on Co, so the longitudinal modes and the highest frequency are less sure than the rest.", "The optical frequencies at Γ are without the shift of the longitudinal modes.", "The zone's boundary is listed only where a wave doubles the cell.", "The dispersion's lines are in the reciprocal axes of the conventional cell, and run from Γ up to the wave that doubles the primitive cell. A point with * is interpolated, which is least sure for the lowest branches, and can make a real mode imaginary. At ζ = 0 the longitudinal modes have their shift for that direction.", "A negative frequency is an imaginary one.", "Wavevectors q are in the reciprocal axes of the conventional cell.", "The values leave out spin–orbit coupling.", "The remaining notes are on the crystal's structure and ground state.", "In our tests on oxides, the gap in r²SCAN with a U missed measured ones by 0.5 eV on average, and was about as often too wide as too narrow.", "r²SCAN+U can choose the wrong magnetic order, or give one to a crystal that really has none."], "caution": "Some of these results are doubtful; see the notes after them.", "values": {"has_imaginary_modes": true, "most_imaginary_frequency_cm-1": -54, "most_imaginary_at": "q = (1, 0, 0)", "highest_frequency_cm-1": 762, "optical_frequencies_at_gamma_cm-1": [-8, 61, 69, 86, 87, 118, 126, 153, 154, 162, 163, 165, 170, 175, 176, 177, 180, 182, 197, 204, 206, 211, 215, 217, 224, 227, 228, 235, 236, 237, 245, 248, 248, 254, 278, 283, 287, 287, 288, 314, 320, 320, 329, 332, 336, 358, 391, 393, 431, 450, 495, 497, 497, 545, 558, 560, 591, 591, 603, 612, 636, 726, 727], "highest_longitudinal_frequency_at_gamma_cm-1": 762, "frequencies_at_zone_boundary_cm-1": {"q = (1, 0, 0)": [-54, 68, 82, 83, 85, 86, 93, 94, 112, 119, 120, 138, 144, 152, 152, 157, 158, 165, 172, 180, 191, 193, 194, 199, 200, 203, 204, 206, 211, 226, 227, 232, 237, 247, 250, 261, 278, 284, 290, 303, 303, 313, 320, 321, 323, 326, 334, 338, 367, 388, 410, 442, 456, 458, 507, 509, 551, 562, 566, 594, 598, 604, 619, 627, 729, 730], "q = (1/2, 1/2, 0)": [-41, -12, 64, 70, 88, 96, 105, 119, 121, 127, 129, 130, 139, 142, 147, 159, 168, 170, 179, 180, 190, 191, 193, 196, 199, 207, 218, 220, 221, 224, 226, 237, 238, 247, 253, 260, 264, 268, 274, 291, 302, 304, 308, 323, 329, 336, 338, 342, 362, 387, 404, 447, 455, 465, 499, 501, 551, 559, 562, 594, 601, 603, 613, 619, 735, 756], "q = (1/2, 1/2, 1/2)": [-18, -18, 78, 78, 82, 82, 99, 99, 114, 114, 136, 136, 156, 156, 159, 159, 173, 173, 179, 179, 186, 186, 192, 192, 197, 197, 219, 219, 222, 222, 233, 233, 239, 239, 258, 258, 269, 269, 278, 278, 310, 310, 315, 315, 334, 334, 349, 349, 356, 356, 431, 431, 463, 463, 499, 499, 559, 559, 582, 582, 599, 599, 614, 614, 745, 745], "q = (0, 0, 1/2)": [28, 28, 44, 44, 76, 76, 97, 97, 112, 112, 145, 145, 162, 162, 168, 168, 172, 172, 182, 182, 191, 191, 211, 211, 214, 214, 219, 219, 228, 228, 236, 236, 247, 247, 250, 250, 258, 258, 279, 279, 288, 288, 323, 323, 327, 327, 354, 354, 356, 356, 420, 420, 489, 489, 498, 498, 554, 554, 590, 590, 607, 607, 632, 632, 726, 726], "q = (1, 0, 1/2)": [37, 37, 80, 80, 90, 90, 105, 105, 108, 108, 111, 111, 143, 143, 168, 168, 174, 174, 179, 179, 180, 180, 195, 195, 200, 200, 206, 206, 222, 222, 224, 224, 244, 244, 266, 266, 274, 274, 283, 283, 318, 318, 318, 318, 326, 326, 349, 349, 358, 358, 439, 439, 448, 448, 506, 506, 565, 565, 576, 576, 612, 612, 612, 612, 730, 730]}, "dispersion_cm-1": {"(ζ, 0, 0)": {"ζ = 0": [-8, 0, 0, 0, 61, 69, 86, 87, 118, 126, 153, 154, 162, 163, 165, 170, 175, 176, 177, 180, 193, 197, 204, 206, 211, 215, 217, 224, 227, 228, 236, 236, 237, 245, 248, 254, 273, 278, 283, 287, 288, 300, 314, 320, 320, 329, 332, 340, 358, 391, 393, 450, 456, 495, 497, 497, 545, 558, 560, 591, 603, 612, 634, 636, 726, 727], "ζ = 1/2*": [-40, 33, 45, 78, 84, 87, 93, 98, 115, 129, 135, 141, 148, 154, 155, 160, 170, 177, 181, 185, 187, 191, 195, 198, 199, 207, 211, 211, 214, 219, 227, 234, 235, 251, 260, 268, 275, 278, 287, 292, 305, 308, 314, 319, 321, 324, 336, 338, 361, 389, 403, 454, 456, 470, 502, 503, 554, 557, 562, 590, 603, 615, 620, 631, 728, 728], "ζ = 1": [-54, 68, 82, 83, 85, 86, 93, 94, 112, 119, 120, 138, 144, 152, 152, 157, 158, 165, 172, 180, 191, 193, 194, 199, 200, 203, 204, 206, 211, 226, 227, 232, 237, 247, 250, 261, 278, 284, 290, 303, 303, 313, 320, 321, 323, 326, 334, 338, 367, 388, 410, 442, 456, 458, 507, 509, 551, 562, 566, 594, 598, 604, 619, 627, 729, 730]}, "(0, ζ, 0)": {"ζ = 0": [-8, 0, 0, 0, 61, 69, 86, 87, 118, 126, 153, 154, 162, 163, 165, 170, 175, 176, 180, 182, 186, 197, 205, 206, 211, 215, 217, 224, 227, 228, 235, 236, 237, 245, 248, 254, 260, 278, 283, 287, 287, 288, 314, 320, 320, 329, 332, 336, 385, 391, 393, 431, 450, 497, 497, 499, 545, 558, 560, 591, 591, 603, 612, 646, 727, 762], "ζ = 1/2*": [-52, 25, 67, 77, 82, 84, 87, 119, 121, 127, 128, 135, 145, 147, 155, 158, 158, 169, 174, 183, 184, 189, 190, 198, 203, 208, 210, 222, 226, 227, 239, 242, 243, 249, 253, 253, 259, 274, 275, 289, 303, 304, 306, 323, 326, 329, 337, 343, 369, 387, 402, 447, 450, 470, 497, 504, 551, 556, 564, 589, 604, 609, 611, 615, 735, 758], "ζ = 1": [-54, 68, 82, 83, 85, 86, 93, 94, 112, 119, 120, 138, 144, 152, 152, 157, 158, 165, 172, 180, 191, 193, 194, 199, 200, 203, 204, 206, 211, 226, 227, 232, 237, 247, 250, 261, 278, 284, 290, 303, 303, 313, 320, 321, 323, 326, 334, 338, 367, 388, 410, 442, 456, 458, 507, 509, 551, 562, 566, 594, 598, 604, 619, 627, 729, 730]}, "(0, 0, ζ)": {"ζ = 0": [0, 0, 0, 61, 62, 69, 86, 105, 118, 126, 153, 154, 162, 165, 167, 170, 175, 176, 177, 180, 182, 197, 204, 206, 211, 215, 217, 224, 227, 228, 235, 236, 237, 245, 248, 248, 254, 278, 283, 287, 288, 288, 314, 320, 320, 329, 336, 353, 358, 391, 393, 431, 483, 495, 497, 497, 545, 560, 591, 591, 603, 612, 615, 636, 726, 727], "ζ = 1/4*": [13, 23, 39, 45, 60, 86, 88, 99, 110, 134, 135, 157, 162, 162, 166, 168, 172, 174, 178, 185, 185, 196, 205, 209, 212, 216, 221, 223, 227, 228, 236, 236, 239, 245, 247, 248, 253, 277, 278, 281, 287, 289, 317, 323, 324, 327, 342, 353, 357, 374, 408, 428, 485, 493, 498, 498, 548, 559, 590, 591, 604, 609, 623, 636, 726, 727], "ζ = 1/2": [28, 28, 44, 44, 76, 76, 97, 97, 112, 112, 145, 145, 162, 162, 168, 168, 172, 172, 182, 182, 191, 191, 211, 211, 214, 214, 219, 219, 228, 228, 236, 236, 247, 247, 250, 250, 258, 258, 279, 279, 288, 288, 323, 323, 327, 327, 354, 354, 356, 356, 420, 420, 489, 489, 498, 498, 554, 554, 590, 590, 607, 607, 632, 632, 726, 726]}}, "density_of_states": {"bin_width_cm-1": 40, "percent_of_modes": [2, 4, 8, 8, 14, 12, 10, 7, 8, 2, 2, 4, 3, 2, 5, 5, 0, 0, 3, 0], "percent_imaginary": 1.1}, "mean_frequency_cm-1": null, "zero_point_energy_meV_per_atom": null, "vibrational_entropy_J_per_K_mol_atoms": null, "isochoric_heat_capacity_J_per_K_mol_atoms": null}, "structure": {"cell": {"a": 9.44, "b": 5.772, "c": 10.445}, "sites": [["Na", "8e", 0.3298, 0, 0], ["Na", "8g", 0.1857, 0.1741, 0.25], ["Co", "4c", 0, 0.7287, 0.25], ["Au", "4a", 0, 0, 0], ["O", "4c", 0, 0.4256, 0.25], ["O", "16h", 0.1399, 0.1529, 0.6169]], "relaxed_in": "r²SCAN+U (U = 2.3 eV on Co)", "starting_structure": "a measured one from the Crystallography Open Database"}, "ground_state": {"method": "r²SCAN+U", "program": "our DFT code", "energy_above_hull_meV_per_atom": 12, "magnetic_order": "antiferromagnetic"}, "notes_on_the_results": {"notes": ["There are imaginary modes at 4 of the 6 wavevectors that were calculated. The lowest calculated mode is 54i cm⁻¹ at the zone-boundary point q = (1, 0, 0). It has 62% of its kinetic energy on O, 17% on Na and 13% on Au, and moves the atoms mostly along c. O moves furthest. So the crystal would distort at 0 K, unless zero-point motion prevents it. Heat can make such a structure stable, which harmonic phonons can't show.", "The sums over the modes don't count as values, since they need every mode to be real. With every imaginary mode, which is 1.1% of all, taken as a real one of the same size, the sums over the zone give a mean frequency of 293 cm⁻¹, a zero-point energy of 54.4 meV per atom, and at 298 K an entropy of 24.1 and a heat capacity of 20.6 J/(K·mol of atoms). The lowest gap in the spectrum runs from 509 to 545 cm⁻¹.", "The forces are those of its calculated antiferromagnetic order at 0 K."]}, "run_times": {"this_property": ["Our DFT code, r²SCAN+U single point (22 atoms, 64 k-points, spin-polarised): 62 s on 4 vCPUs (AMD EPYC).", "Our DFT code, r²SCAN+U single point, 88 runs (spin-polarised): from 17 s (22 atoms, 64 k-points) to 79 s (44 atoms, 32 k-points) on 16 vCPUs, summing to 72 min.", "Our DFT code, PBEsol+U single point, 4 runs (22 atoms, spin-polarised): from 16 s (16 k-points, light settings) to 23 s (32 k-points) on 4 vCPUs (AMD EPYC), summing to 78 s.", "Our DFT code, PBEsol+U single point (22 atoms, 144 k-points, spin-polarised): 22 s on 16 vCPUs (AMD EPYC).", "Our DFT code, PBEsol+U search for the lowest filling of the orbitals, 2 runs (22 atoms, 12 k-points, spin-polarised, light settings): 18 s each on 4 vCPUs (AMD EPYC).", "Our DFT code, PBEsol+U relaxation (22 atoms, 32 k-points, spin-polarised, 6 steps): 15 s on 16 vCPUs (AMD EPYC).", "Our DFT code, PBEsol+U single point with band energies, 3 runs (22 atoms, 144 k-points, spin-polarised): from 26 s (bands at 27 k-points) to 39 s (bands at 58 k-points) on 16 vCPUs (AMD EPYC), summing to 96 s.", "Our DFT code, PBEsol+U DFPT permittivity and Born charges with their ground state (22 atoms, 75 k-points, further k-points of its own for the field's response, spin-polarised): 62 s on 16 vCPUs (AMD EPYC).", "phonopy, phonon spectrum and thermal properties from given force constants (22 atoms): 11 s on 4 vCPUs (Intel Xeon).", "phonopy, phonon density of states from given force constants (22 atoms): 3 s on 4 vCPUs (Intel Xeon).", "phonopy, phonon dispersion from given force constants (22 atoms): 2 s on 4 vCPUs (Intel Xeon).", "Together these used 20 vCPU-hours."]}}